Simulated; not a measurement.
{"material": "amorphous Ta₀.₉Sc₀.₁O₂.₄ on monolayer WS₂", "family": "amorphous insulators on monolayer channels", "design": {"channel": "WS2", "host": "Ta", "guest": "Sc", "share": 0.1, "nitrogen": 0}, "what": "one cell of amorphous Ta₀.₉Sc₀.₁O₂.₄", "formula": "Sc3Ta27O72", "method": "Quenched from the melt with the learned potential PET-MAD, which also gave the vibrations, and relaxed with its cell in r²SCAN (our DFT code). The gap with vibrations is from one snapshot, so its difference from the gap at rest is noisy. A gap is at Γ. It passes over one filled level for every 20 anions, and up to as many empty ones that are spread over fewer than ten atoms. The optical permittivity is from r²SCAN in VASP.", "check_against_measurements": {"summary": "This method failed its check, against 20 barriers for holes by photoemission on MoS₂ and WS₂ of one or more layers. A change of insulator was 1.31 eV off (root mean square), where 0.5 was allowed and predicting no change gives 1.28. The values were 1.0 eV off, and the worst, one each of TiO₂ and ZnO, 2.5 eV. Three changes of channel on silica were 0.95 eV off, against 0.57. Six conduction edges by internal photoemission were from 0.4 eV too low to 1.4 eV too high. These figures are from before hydrogen was tethered to the anions in the melt. The channel's gap, which the barrier for electrons subtracts, is unchecked, as are the density, the permittivity and the bonds.", "properties": {}}, "caveats": ["By our own rule, a cell is partly crystallised if its cations' strongest Bragg peak is over half a perfect crystal's. Glassy ones have 0.15 to 0.4 of it, and some lie between.", "The hybrid's gaps of these glasses can miss those of real films by about 2 eV either way. Silica's is 9.9 eV against a measured 8.9 (Afanas'ev and Stesmans, 2000)."], "quench_ps": 13.8, "partly_crystallised": false, "density_g_cm3": 6.786, "optical_permittivity_zz": 3.956, "gap_ev": {"r2scan": 3.952, "hse06": 4.996, "dielectric_dependent_pbe0": 5.787, "dielectric_dependent_pbe0_with_vibrations": 5.662}, "cations": {"Sc": {"anions_around": 6.0, "median_bond_angstrom": 2.136}, "Ta": {"anions_around": 5.667, "median_bond_angstrom": 1.956}}, "largest_force_left_ev_angstrom": 0.034, "structure_from_learned_potential": {"lattice_angstrom": [[11.473, 0.0, 0.0], [0.0, 11.473, 0.0], [0.0, 0.0, 11.473]], "sites_fractional": [["Sc", 0.118, 0.4663, 0.3111], ["Ta", 0.8768, 0.8276, 0.1032], ["O", 0.3723, 0.3761, 0.0385], ["O", 0.8813, 0.2729, 0.5347], ["Ta", 0.2571, 0.7201, 0.0115], ["O", 0.7539, 0.8154, 0.5143], ["O", 0.8352, 0.2151, 0.9289], ["Ta", 0.5803, 0.8872, 0.9971], ["O", 0.6143, 0.5642, 0.7832], ["O", 0.1765, 0.0523, 0.8741], ["Sc", 0.3829, 0.2303, 0.1645], ["O", 0.2241, 0.2529, 0.2301], ["O", 0.5493, 0.9524, 0.5735], ["O", 0.5758, 0.7128, 0.4228], ["Ta", 0.6114, 0.5439, 0.3902], ["Ta", 0.9387, 0.3164, 0.0153], ["O", 0.5679, 0.2733, 0.9272], ["O", 0.8622, 0.6821, 0.7912], ["O", 0.0154, 0.3758, 0.1711], ["O", 0.7993, 0.3772, 0.0838], ["Ta", 0.4492, 0.7761, 0.2804], ["O", 0.1911, 0.877, 0.0335], ["O", 0.6475, 0.0371, 0.9763], ["O", 0.7246, 0.2815, 0.7355], ["O", 0.4917, 0.6118, 0.2555], ["O", 0.8991, 0.1824, 0.2741], ["O", 0.3698, 0.1662, 0.9882], ["O", 0.7687, 0.6067, 0.4129], ["Ta", 0.7432, 0.5285, 0.1084], ["O", 0.4518, 0.3751, 0.2461], ["Ta", 0.1873, 0.1311, 0.7233], ["Ta", 0.0658, 0.2207, 0.2252], ["O", 0.035, 0.8154, 0.1931], ["Ta", 0.7282, 0.2942, 0.5759], ["Ta", 0.8617, 0.7557, 0.6314], ["O", 0.0418, 0.1951, 0.0575], ["O", 0.0024, 0.5861, 0.3188], ["O", 0.948, 0.617, 0.5947], ["O", 0.2857, 0.5866, 0.6686], ["Ta", 0.1128, 0.5941, 0.6199], ["Ta", 0.6997, 0.6631, 0.8656], ["O", 0.4355, 0.1272, 0.4882], ["O", 0.401, 0.4685, 0.8337], ["O", 0.1295, 0.6192, 0.0102], ["Ta", 0.2906, 0.0224, 0.9878], ["O", 0.9655, 0.7647, 0.9781], ["O", 0.3895, 0.6283, 0.043], ["O", 0.4717, 0.262, 0.7176], ["O", 0.2036, 0.5437, 0.4667], ["O", 0.2069, 0.2212, 0.5743], ["Ta", 0.4008, 0.3155, 0.8695], ["O", 0.6172, 0.0798, 0.7543], ["Ta", 0.8859, 0.6931, 0.3437], ["Ta", 0.056, 0.2824, 0.5586], ["O", 0.2505, 0.5212, 0.2165], ["O", 0.0686, 0.0461, 0.2369], ["Ta", 0.3937, 0.4949, 0.1553], ["O", 0.7175, 0.0396, 0.3487], ["O", 0.1547, 0.9974, 0.6184], ["Ta", 0.8724, 0.0255, 0.3003], ["O", 0.3538, 0.0594, 0.7174], ["O", 0.6419, 0.1704, 0.5222], ["O", 0.5097, 0.1412, 0.2516], ["O", 0.6661, 0.4285, 0.5021], ["O", 0.0696, 0.3068, 0.3894], ["O", 0.0846, 0.6212, 0.7808], ["O", 0.5463, 0.8362, 0.1465], ["Ta", 0.0797, 0.8974, 0.5184], ["O", 0.9596, 0.779, 0.4584], ["Ta", 0.3497, 0.6147, 0.5161], ["O", 0.6709, 0.4815, 0.2513], ["O", 0.9596, 0.8752, 0.6586], ["O", 0.1767, 0.8982, 0.3797], ["O", 0.8734, 0.9873, 0.1243], ["O", 0.4699, 0.7023, 0.6276], ["O", 0.4905, 0.9206, 0.35], ["O", 0.2573, 0.2643, 0.8072], ["O", 0.4604, 0.509, 0.4676], ["O", 0.6225, 0.5812, 0.0199], ["O", 0.0324, 0.1887, 0.7007], ["Ta", 0.4861, 0.114, 0.6486], ["Ta", 0.6808, 0.1753, 0.874], ["Sc", 0.4288, 0.6336, 0.7942], ["O", 0.9982, 0.4369, 0.9248], ["O", 0.3086, 0.7929, 0.194], ["O", 0.2794, 0.0359, 0.1534], ["O", 0.1496, 0.7497, 0.5708], ["O", 0.8254, 0.5714, 0.9573], ["O", 0.4216, 0.9295, 0.9578], ["O", 0.0732, 0.4272, 0.6202], ["Ta", 0.1656, 0.9121, 0.2158], ["Ta", 0.9897, 0.6125, 0.9109], ["O", 0.8286, 0.8409, 0.2735], ["O", 0.3497, 0.7401, 0.4133], ["Ta", 0.5526, 0.0698, 0.3841], ["O", 0.835, 0.656, 0.1696], ["Ta", 0.5983, 0.802, 0.5714], ["O", 0.6952, 0.7694, 0.7093], ["O", 0.9636, 0.0005, 0.4366], ["O", 0.5565, 0.7633, 0.8846], ["O", 0.7389, 0.8098, 0.0004], ["O", 0.2983, 0.7349, 0.861]]}, "structure_after_r2scan": {"lattice_angstrom": [[11.467, -0.244, -0.205], [-0.244, 11.571, -0.002], [-0.205, -0.002, 11.392]], "sites_fractional": [["Sc", 0.1093, 0.4698, 0.3139], ["Ta", 0.8795, 0.8275, 0.1027], ["O", 0.3698, 0.3727, 0.0387], ["O", 0.8806, 0.2859, 0.5356], ["Ta", 0.2579, 0.7255, 0.0116], ["O", 0.7548, 0.8232, 0.5143], ["O", 0.8349, 0.2142, 0.9346], ["Ta", 0.5821, 0.8841, 0.9946], ["O", 0.6111, 0.5652, 0.7738], ["O", 0.1769, 0.0533, 0.8744], ["Sc", 0.3884, 0.2309, 0.1677], ["O", 0.2312, 0.2494, 0.2311], ["O", 0.5521, 0.9535, 0.5723], ["O", 0.5719, 0.7138, 0.4209], ["Ta", 0.6013, 0.5406, 0.3872], ["Ta", 0.9375, 0.3237, 0.0223], ["O", 0.5749, 0.2779, 0.9315], ["O", 0.8595, 0.6747, 0.7851], ["O", 0.0166, 0.3753, 0.1763], ["O", 0.7975, 0.3809, 0.0841], ["Ta", 0.4534, 0.7745, 0.2785], ["O", 0.1919, 0.8798, 0.031], ["O", 0.6459, 0.0369, 0.9773], ["O", 0.7251, 0.2846, 0.7375], ["O", 0.4912, 0.6101, 0.252], ["O", 0.9073, 0.1745, 0.2746], ["O", 0.3809, 0.1644, 0.9888], ["O", 0.758, 0.6104, 0.4237], ["Ta", 0.7366, 0.5277, 0.1042], ["O", 0.4571, 0.3822, 0.2498], ["Ta", 0.1869, 0.1294, 0.7219], ["Ta", 0.072, 0.2167, 0.225], ["O", 0.0381, 0.8184, 0.1894], ["Ta", 0.7284, 0.3003, 0.5772], ["Ta", 0.8629, 0.7534, 0.6274], ["O", 0.0414, 0.202, 0.0581], ["O", 0.9867, 0.5803, 0.3204], ["O", 0.9468, 0.6139, 0.5921], ["O", 0.2842, 0.5863, 0.6707], ["Ta", 0.1096, 0.5937, 0.6228], ["Ta", 0.6969, 0.6644, 0.8604], ["O", 0.4344, 0.1199, 0.4877], ["O", 0.4077, 0.4678, 0.836], ["O", 0.1253, 0.6271, 0.0145], ["Ta", 0.2972, 0.0209, 0.9845], ["O", 0.9616, 0.7675, 0.9746], ["O", 0.3818, 0.6261, 0.0461], ["O", 0.473, 0.2607, 0.7169], ["O", 0.1935, 0.546, 0.4676], ["O", 0.209, 0.2261, 0.5794], ["Ta", 0.4076, 0.3161, 0.8708], ["O", 0.6163, 0.0796, 0.7549], ["Ta", 0.8767, 0.6872, 0.3444], ["Ta", 0.0573, 0.2831, 0.5588], ["O", 0.2463, 0.5124, 0.2201], ["O", 0.0793, 0.046, 0.2339], ["Ta", 0.3861, 0.4932, 0.155], ["O", 0.7195, 0.0358, 0.3542], ["O", 0.1612, 0.9962, 0.6156], ["Ta", 0.8704, 0.0196, 0.3033], ["O", 0.3543, 0.0568, 0.7244], ["O", 0.6444, 0.1717, 0.5223], ["O", 0.5171, 0.1473, 0.2587], ["O", 0.6551, 0.4245, 0.498], ["O", 0.0749, 0.3063, 0.3903], ["O", 0.0826, 0.6241, 0.7831], ["O", 0.5514, 0.8308, 0.145], ["Ta", 0.0869, 0.8917, 0.5148], ["O", 0.9585, 0.7758, 0.4578], ["Ta", 0.3456, 0.617, 0.5154], ["O", 0.6717, 0.4867, 0.2511], ["O", 0.968, 0.8683, 0.6592], ["O", 0.1836, 0.8975, 0.3794], ["O", 0.873, 0.9852, 0.1264], ["O", 0.4676, 0.7066, 0.6259], ["O", 0.492, 0.9202, 0.3468], ["O", 0.2618, 0.2616, 0.8091], ["O", 0.4501, 0.513, 0.4659], ["O", 0.6156, 0.5772, 0.0133], ["O", 0.0317, 0.1787, 0.6928], ["Ta", 0.483, 0.1132, 0.6512], ["Ta", 0.68, 0.178, 0.8769], ["Sc", 0.4226, 0.635, 0.7934], ["O", 0.9904, 0.4432, 0.9275], ["O", 0.311, 0.795, 0.1895], ["O", 0.2889, 0.0378, 0.1516], ["O", 0.1543, 0.748, 0.5703], ["O", 0.82, 0.5758, 0.9575], ["O", 0.4213, 0.9228, 0.9598], ["O", 0.0775, 0.425, 0.6273], ["Ta", 0.172, 0.9158, 0.2141], ["Ta", 0.9845, 0.6171, 0.9098], ["O", 0.8327, 0.8393, 0.2749], ["O", 0.3472, 0.7343, 0.4041], ["Ta", 0.5562, 0.0699, 0.3896], ["O", 0.8278, 0.6609, 0.1686], ["Ta", 0.5997, 0.8056, 0.5696], ["O", 0.6985, 0.7725, 0.7084], ["O", 0.9716, 0.9955, 0.4354], ["O", 0.5537, 0.7612, 0.8785], ["O", 0.7386, 0.8111, 0.9965], ["O", 0.2962, 0.7343, 0.8599]]}, "run_times": ["r²SCAN and HSE06 on the channel in our DFT code, 2 runs (3 to 12 atoms): 22 to 28 s each on 16 vCPUs (AMD EPYC, Intel Xeon).", "melt, quench and vibrations of the glass with PET-MAD, 6 runs (102 atoms): 1,667 to 2,326 s each on 4 vCPUs (AMD EPYC).", "r²SCAN relaxation of the glass in our DFT code, 6 runs (102 atoms): 134 to 610 s each on 16 vCPUs (AMD EPYC, Intel Xeon).", "levels of the glass in our DFT code, once with HSE06 and twice with dielectric-dependent PBE0, 6 runs (102 atoms): 219 to 523 s each on 16 vCPUs (AMD EPYC, Intel Xeon).", "melt and quench of the film with PET-MAD, 16 runs (121 atoms): 1,872 to 2,459 s each on 4 vCPUs (AMD EPYC).", "relaxation of the sheet on the film with PET-MAD and D3, 16 runs (157 atoms): 323 to 616 s each on 4 vCPUs (AMD EPYC).", "r²SCAN+rVV10 relaxation of the stack in our DFT code, 16 runs (157 atoms): 62 to 310 s each on 16 vCPUs (AMD EPYC, Intel Xeon)."]}